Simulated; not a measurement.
{"formula": "AmSe2I2", "space_group": "P-1", "property": "altermagnetism and spin splitting", "method": {"name": "r²SCAN+rVV10", "program": "dft", "known_error": "Its classing of a given order agreed with a second analysis for all 137 antiferromagnets in our tests, so it is as sure as the calculated order and structure."}, "notes": ["These values belong to the calculated collinear order, which may well not be the real one, and another order would have others.", "The values leave out spin–orbit coupling.", "The remaining notes are on the crystal's structure and ground state.", "Nearly all the compounds of Am from which the hull is built are copies of like elements' compounds, so a missing competing phase is likelier than usual.", "A partly filled 5f shell has several states in r²SCAN, and a calculation can end in one that is up to 0.1 eV per atom above the lowest, with another gap and another ranking of the magnetic orders. In our tests against measurement, r²SCAN bound trivalent americium too weakly, by about 0.8 eV for each Am atom, and tetravalent by 0.4. So it can make americium divalent where it really isn't.", "The moments on americium are the spins alone, without the orbital moment. In trivalent americium, the usual kind, the orbital moment cancels the spin, so americium may really have no moment.", "r²SCAN+rVV10 can give a metal moments that are too large, or that the real one lacks, and can choose the wrong order."], "caution": "The crystal's structure or ground state is in some doubt; see the notes after the results.", "values": {"is_altermagnet": false, "largest_spin_moment_within_a_sphere_μB": 5.96}, "structure": {"cell": {"a": 7.629, "b": 7.665, "c": 7.968, "alpha": 86.82, "beta": 63.88, "gamma": 59.16}, "sites": [["Am", "2i", 0.1515, 0.1479, -0.0027], ["Se", "2i", 0.15, 0.956, 0.6791], ["Se", "2i", 0.2039, 0.7556, 0.1192], ["I", "2i", 0.2971, 0.4247, 0.7371], ["I", "2i", 0.3295, 0.2067, 0.2663]], "relaxed_in": "r²SCAN+rVV10", "starting_structure": "a guess, made by putting other elements into another crystal's structure, with its cell estimated from like compounds, by learned potentials and a fit to DFT's volumes"}, "ground_state": {"method": "r²SCAN+rVV10", "program": "dft", "energy_above_hull_meV_per_atom": 66, "magnetic_order": "antiferromagnetic"}, "notes_on_the_results": {"notes": ["In the calculated order, spins are parallel out to 4.65 Å, and opposed in all of the Am–Am pairs at 6.98 Å and in none at 7.55 Å. The real crystal's pattern can be another.", "It isn't an altermagnet, since a translation takes one spin's atoms to the other's, which makes the two spins' bands the same at every k-point. None of the orders that were searched is one.", "The remaining notes are on the crystal's structure and ground state.", "r²SCAN puts the filled 5f levels of americium too high and the empty ones too low, which can close a gap. Such salts are usually insulators, so the real crystal may well have a gap."]}}